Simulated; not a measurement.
{"formula": "Ba2AlGe3", "space_group": "Fmmm", "property": "relaxed structure and formation energy", "method": {"name": "r²SCAN", "program": "dft", "known_error": "On alloys and other crystals with few anions or none in our tests, it missed measured formation enthalpies by 0.05 eV per atom and volumes by 1.5% on average. Its competing phases and elements may have used any of our builds. Put on one zero, their energies agreed within 0.13 meV per atom in nine of ten, but about one magnetic run in fifty ended in another state."}, "notes": ["A learned potential took the relaxation's first steps, and DFT finished it. No distortion of lower symmetry was looked for, except any that an order of spins or orbitals brings, so the crystal may be unstable against one.", "The hull is built from a list of measured and predicted phases of these elements, in the same method. Most of those were relaxed by a learned potential and then loosely by DFT, which in a few left the potential's cell as it was.", "The states at the Fermi level are averaged over about 0.1 eV.", "A label such as Ba1 counts that element's sites, in the structure's order.", "The formation energy is relative to bcc Ba, fcc Al and diamond Ge.", "Our list of phases has no other structure of this formula, so none was compared."], "structure": {"cell": {"a": 8.833, "b": 10.134, "c": 15.103}, "sites": [["Ba", "8f", 0.25, 0.25, 0.25], ["Ba", "8h", 0, 0.2397, 0], ["Al", "8i", 0, 0, 0.3351], ["Ge", "8i", 0, 0, 0.1687], ["Ge", "16n", 0.2444, 0, 0.4159]], "relaxed_in": "r²SCAN", "before_relaxation": {"source": "a calculated one from the Alexandria database", "space_group": "Fmmm", "cell": {"a": 8.995, "b": 10.047, "c": 15.287}, "sites": [["Ba", "8f", 0.25, 0.25, 0.25], ["Ba", "8h", 0, 0.2393, 0], ["Al", "8i", 0, 0, 0.335], ["Ge", "8i", 0, 0, 0.1684], ["Ge", "16n", 0.2435, 0, 0.4158]]}}, "values": {"formation_energy_eV_per_atom": -0.543, "energy_above_hull_meV_per_atom": 73, "cohesive_energy_eV_per_atom": 3.76, "band_gap_eV": 0.0, "states_at_fermi_level_per_eV_per_atom": 0.48, "unenhanced_sommerfeld_coefficient_mJ_per_K2_per_mol_of_atoms": 1.14, "density_g_per_cm3": 5.11, "volume_Å3_per_atom": 28.16, "magnetic_order": "none", "dimensions_of_bonding": 3, "is_polar": false, "nearest_neighbours_Å": {"Al–Ge": 2.48, "Ba–Ge": 3.52}, "neighbours": {"Ba1": "8 Ge (4 at 3.56 and 4 at 3.58 Å), 4 Al at 3.60 Å and 6 Ba (4 at 4.38 and 2 at 4.42 Å)", "Ba2": "10 Ge (2 at 3.52, 4 at 3.55 and 4 at 3.64 Å), 2 Al at 3.63 Å and 6 Ba (4 at 4.38 and 2 at 4.42 Å)", "Al": "3 Ge (2 at 2.48 and 1 at 2.51 Å) and 6 Ba (4 at 3.60 and 2 at 3.63 Å)", "Ge1": "1 Al at 2.51 Å, 2 Ge at 2.59 Å and 6 Ba (2 at 3.52 and 4 at 3.58 Å)", "Ge2": "1 Al at 2.48 Å, 2 Ge at 2.54 and 2.59 Å and 6 Ba (2 at 3.55, 2 at 3.56 and 2 at 3.64 Å)"}, "lowest_mixture_of_other_formulas": [{"formula": "Ba3Al2Ge4", "space_group": "C2/m", "share_of_atoms": 0.75, "formation_energy_eV_per_atom": -0.611, "structure_is_by_analogy": true}, {"formula": "BaGe2", "space_group": "Pnma", "share_of_atoms": 0.25, "formation_energy_eV_per_atom": -0.631, "structure_is_from": "the Materials Project"}], "energy_above_that_mixture_meV_per_atom": 73}, "notes_on_the_results": {"notes": ["No moments survive from a start with parallel spins."]}, "run_times": {"relaxation_and_ground_state": ["The learned potential PET-MAD, first guess at the structure, which DFT may not use (12 atoms): 14 s on 4 vCPUs (AMD EPYC).", "r²SCAN single point, 3 runs (12 atoms): from 19 s (96 k-points, light settings) to 37 s (96 k-points, spin-polarised, light settings) on 4 vCPUs (Intel Xeon), summing to 89 s.", "r²SCAN single point (12 atoms, 288 k-points): 13 s on 16 vCPUs (Intel Xeon).", "r²SCAN relaxation (12 atoms, 128 k-points, 7 steps): 17 s on 16 vCPUs (Intel Xeon).", "r²SCAN single point with band energies (12 atoms, 147 k-points, bands at 137 k-points): 29 s on 16 vCPUs (Intel Xeon).", "Together these used 23 vCPU-minutes."]}}